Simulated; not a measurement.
{"formula": "Fe3Rh4Si", "space_group": "I4/mmm", "property": "magnetocrystalline anisotropy and orbital moments", "method": {"name": "r²SCAN with spin–orbit coupling, in the projected form, by second variation, summed by tetrahedra", "program": "dft", "known_error": "On 20 ferromagnetic metals in our tests, given their measured structures and orders, it had the measured easy direction for 16 and the anisotropy constant within a factor of two for 10, but another order can reverse its sign. r²SCAN has no unique form for spins that can tilt. On 60 random magnets with small cells, in the DFT code but with smearing, older PAW data and coarser k-meshes, the spin–orbit part in its multicollinear form, which we trust less, differed from the projected form's by a median of 21%, and had the other sign for 6. In the projected form, second variation came within 10% of self-consistent runs for 56 of the 58 of those that had both."}, "notes": ["The anisotropy is for 0 K, and includes the dipolar energy. We haven't tested the orbital moments against measurements.", "An element's sites are numbered as they come in the structure.", "The remaining notes are on the crystal's structure and ground state.", "r²SCAN puts the magnetic metals Cr, Fe and Co too low in energy beside many of their compounds, so one that has been made can seem unstable, most of all where that element is among its competing phases.", "r²SCAN can give a metal moments that are too large, or that the real one lacks, and can choose the wrong order."], "caution": "The crystal's structure or ground state is in some doubt; see the notes after the results.", "structure": {"cell": {"a": 4.077, "c": 12.659}, "sites": [["Fe", "2a", 0, 0, 0], ["Fe", "4e", 0, 0, 0.2504], ["Rh", "8g", 0, 0.5, 0.1173], ["Si", "2b", 0, 0, 0.5]], "relaxed_in": "r²SCAN", "starting_structure": "a calculated one from the Alexandria database"}, "values": {"anisotropy_constant_MJ_per_m3": -0.98, "anisotropy_energy_meV_per_magnetic_atom": -0.21, "easy_plane_at_right_angles_to": "c", "direction_is_clear_of_the_k_point_error": true, "field_that_turns_it_out_of_the_plane_T": 1.8, "spin_magnetisation_T": 1.39, "orbital_moments_μB": {"spins along c": {"Fe1": 0.069, "Fe2": 0.055, "Rh": 0.035}, "spins along a": {"Fe1": 0.057, "Fe2": 0.069, "Rh": 0.036}}}, "ground_state": {"method": "r²SCAN", "program": "dft", "energy_above_hull_meV_per_atom": 19, "magnetic_order": "ferromagnetic"}, "notes_on_the_results": {"notes": ["Spin–orbit coupling is added to the collinear state by second variation. In r²SCAN the spin moments within atomic spheres are Fe1 3.33, Fe2 3.38, Rh 0.70, Si −0.03 μB. The magnetic atoms are taken to be those of Fe1 and Fe2.", "The spins lie in the plane at right angles to c. Along c they cost 0.214 meV per magnetic atom more, so K = −0.98 MJ/m³, to within about 0.04 from the k-points and how they are summed.", "In meV per magnetic atom, the energy along a less that along c is made of −0.185 from spin–orbit coupling in second variation with smearing, −0.018 from removing the smearing and −0.011 from the dipolar fields between the atoms (without a sample's shape). Half the change in each element's spin–orbit energy is Fe −0.199, Rh +0.013, Si +0.001. That splits what two elements cause together equally between them, and would add up to the first part if second order were exact.", "Orbital moments are means over a site's atoms, projected on orthogonalised (Löwdin) atomic orbitals, in second variation, and positive where parallel to the atom's spin.", "As a magnet it has no easy axis, and so no magnetic hardness.", "The dipolar part is summed over the spin density of the run without spin–orbit coupling. It leaves out each atom's field on itself, taking an atom to be all the points that lie nearest to it.", "In its projected form, r²SCAN sees the spin density only along the direction that is being tested, so a tilt of the spins away from that direction has no exchange field.", "The finest k-mesh has 3,888 points. The directions' energies are summed on it by tetrahedra, which have no smearing but converge more slowly with the k-mesh. The density, the spin and orbital moments and the elements' shares have a Gaussian smearing of 0.1 eV. The PAW data and the cutoff, of 561 eV, are the defaults of the DFT code.", "The remaining notes are on the crystal's structure and ground state.", "The ground state leaves out spin–orbit coupling, which is strong on Rh, and can change or remove the moments, and with them the order and any gap."]}, "run_times": {"this_property": ["r²SCAN single point (8 atoms, 486 k-points, spin-polarised): 51 s on 4 vCPUs (Intel Xeon).", "NumPy and SciPy, dipolar sum over the spin density: 9 s on 4 vCPUs (Intel Xeon).", "r²SCAN single point with force-theorem magnetic anisotropy, continued from the converged state (8 atoms, 486 k-points, 3,888-point k-mesh for the non-self-consistent bands, spin-polarised): 9.2 min on 4 vCPUs (Intel Xeon).", "Together these used 41 vCPU-minutes."]}}